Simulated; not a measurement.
{"formula": "Bi25GaO39", "space_group": "P1", "property": "point defect", "of": {"defect": "interstitial Ga"}, "method": {"name": "r²SCAN supercell at one k-point, searched from several starting structures in PBEsol, relaxed in VASP, given its energies by single points in our DFT code, corrected for its size, and set against HSE06's band edges", "program": "VASP 6.6.1 for the supercells' structures, with our DFT code for their energies, our DFT code for the band edges and the permittivity, and pydefect 0.10.1 for the correction", "known_error": "This sort of defect wasn't checked systematically, but donors' levels deeper than 0.1 eV were 0.4 eV from measured ones on average, and anion vacancies' 0.6 eV; formation energies were 0.5 eV off for Schottky and Frenkel pairs, nearly all in halides, and a like calculation of neutral oxygen vacancies was 0.8 eV off. All those tests but the oxygen vacancies' had VASP's energies for the supercells, and not our DFT code's. The cells weren't relaxed again in our DFT code, which would usually change the energies only slightly. A capture's relaxation and emission peak are more sensitive to that."}, "notes": ["Charges from +3 to +1 were calculated, in a supercell of 130 atoms whose images lie 10.2 Å apart. There, at one mean-value k-point, away from Γ, VASP relaxed eight defect structures with PBEsol, and then, with r²SCAN, the best at each charge that the defect held. A relaxation stops, often at its first step in the second functional, once it is predicted to gain under 4 meV more in the first or 8 meV in the second, and that gain is counted. One that runs out of steps may have up to 50 meV left. The size correction (after Kumagai and Oba) uses a static permittivity of 38 to 48 by axis.", "But for a few atoms, the crystal's cell is nearly 2 copies of a smaller one. The smaller cell's bands and phonon branches are folded into this one's zone, so a gap may be direct, or a state or mode lie at Γ, only by that folding.", "Each charge's spin was chosen at a k-point that splits degenerate levels, and in PBEsol unless another came close there, so a higher one may be the true one. Only its likeliest places were calculated, so a lower one may have been missed. Only the nearest neighbours are listed, so longer bonds may be left out. In such a compound of Bi, HSE06's gap may be too wide as well as too narrow, and the levels' depths err with it. The edges' error also passes into the formation energies of charged states, and of those with a shallow or localised carrier.", "The remaining notes are on the crystal's structure and ground state.", "With spin–orbit coupling a gap in r²SCAN is usually too narrow, so it needn't be nearer the real one than the gap without."], "caution": "Some of these results are doubtful; see the notes after them.", "structure": {"cell": {"a": 8.879, "b": 8.917, "c": 14.404, "alpha": 90.49, "beta": 90.35, "gamma": 109.78}, "sites": [["Bi", "1a", 0, 0, 0], ["Bi", "1a", -0.0093, 0.3274, 0.5182], ["Bi", "1a", 0.0312, 0.6745, 0.6737], ["Bi", "1a", 0.094, 0.6238, 0.9245], ["Bi", "1a", 0.1637, 0.8296, 0.1884], ["Bi", "1a", 0.2048, 0.1954, 0.3286], ["Bi", "1a", 0.2458, 0.0747, 0.5759], ["Bi", "1a", 0.2575, 0.734, 0.435], ["Bi", "1a", 0.2844, 0.4213, 0.7579], ["Bi", "1a", 0.3459, 0.0473, 0.8391], ["Bi", "1a", 0.3502, 0.3806, 0.0089], ["Bi", "1a", 0.4443, 0.594, 0.237], ["Bi", "1a", 0.4908, 0.8289, 0.6709], ["Bi", "1a", 0.4948, 0.4823, 0.5016], ["Bi", "1a", 0.5032, 0.8379, 0.0175], ["Bi", "1a", 0.5411, 0.1866, 0.167], ["Bi", "1a", 0.593, 0.1214, 0.4161], ["Bi", "1a", 0.6543, 0.3284, 0.6891], ["Bi", "1a", 0.7102, 0.6765, 0.8521], ["Bi", "1a", 0.7547, 0.257, 0.9379], ["Bi", "1a", 0.7982, 0.9295, 0.247], ["Bi", "1a", 0.8206, 0.867, 0.5095], ["Bi", "1a", 0.8438, 0.5477, 0.3373], ["Bi", "1a", 0.9154, 0.0828, 0.7451], ["Bi", "1a", 0.9961, 0.3606, 0.1574], ["Ga", "1a", 0.7668, 0.6047, 0.0902], ["O", "1a", 0.0086, 0.1058, 0.2107], ["O", "1a", 0.0166, 0.6088, 0.4567], ["O", "1a", 0.09, 0.3192, 0.0326], ["O", "1a", 0.1558, 1.0021, 0.7067], ["O", "1a", 0.1846, 0.6669, 0.7815], ["O", "1a", 0.1971, 0.1494, 0.9042], ["O", "1a", 0.211, 0.6635, 0.2725], ["O", "1a", 0.2583, 0.7239, 0.5929], ["O", "1a", 0.2652, 0.8326, 0.9738], ["O", "1a", 0.274, 0.3154, 0.5927], ["O", "1a", 0.2945, 0.357, 0.2209], ["O", "1a", 0.3094, 0.035, 0.2794], ["O", "1a", 0.3195, 0.5284, 0.4202], ["O", "1a", 0.3334, 0.5278, 0.9015], ["O", "1a", 0.3853, 0.6059, 0.0924], ["O", "1a", 0.4484, 0.2858, 0.4044], ["O", "1a", 0.4572, 0.2952, 0.7886], ["O", "1a", 0.4773, 0.9274, 0.148], ["O", "1a", 0.4813, 0.0995, 0.604], ["O", "1a", 0.4893, 0.5909, 0.7082], ["O", "1a", 0.52, 0.1123, 0.9623], ["O", "1a", 0.5749, 0.8025, 0.537], ["O", "1a", 0.652, 0.5077, 0.1947], ["O", "1a", 0.6656, 0.5053, 0.9823], ["O", "1a", 0.6897, 0.6434, 0.404], ["O", "1a", 0.688, 0.1842, 0.2799], ["O", "1a", 0.7022, 0.1613, 0.7723], ["O", "1a", 0.7578, 0.3299, 0.4711], ["O", "1a", 0.7689, 0.2241, 0.0926], ["O", "1a", 0.7829, 0.819, 0.0941], ["O", "1a", 0.7695, 0.8501, 0.7222], ["O", "1a", 0.8127, 0.5292, 0.7844], ["O", "1a", 0.8247, 0.0418, 0.919], ["O", "1a", 0.8202, 0.0214, 0.4028], ["O", "1a", 0.8837, 0.0989, 0.5922], ["O", "1a", 0.9582, 0.7959, 0.2854], ["O", "1a", 0.9575, 0.7942, 0.9038], ["O", "1a", 0.9662, 0.4203, 0.6475], ["O", "1a", 0.972, 0.5912, 0.0987]], "relaxed_in": "r²SCAN", "starting_structure": "a calculated one from the Materials Project"}, "values": {"host_band_gap_eV": 3.42, "stable_charges": [3, 1], "further_charges_may_be_stable": true, "transition_levels": [{"charges": "+3/+1", "above_valence_band_eV": 2.09, "below_conduction_band_eV": 1.33}], "formation_energy_with_fermi_level_at_valence_band_top_eV": {"+3": -3.38, "+2": -1.15, "+1": 0.8}, "formation_energy_with_fermi_level_in_mid_gap_eV": 1.76, "growth_for_these_energies": {"favours_the_defect": "most", "chemical_potentials_from_elements_at_0_K_eV": {"Ga": -2.09}, "in_equilibrium_with": ["elemental Bi", "solid Bi₂O₃ from the Materials Project", "solid Bi₂Ga₄O₉ from the Materials Project"]}, "opposite_growth": {"chemical_potentials_from_elements_at_0_K_eV": {"Ga": -3.65}, "in_equilibrium_with": ["O₂ gas at 1000 K and 1 bar", "solid Bi₂O₃ from the Materials Project", "solid Bi₂Ga₄O₉ from the Materials Project"], "adds_to_formation_energy_eV": 1.56}, "capture_of_a_carrier": {"charge_before": 1, "captures": "hole", "zero_phonon_line_eV": 1.95, "relaxation_energy_eV": 0.71, "mean_phonon_energy_meV": 45, "huang_rhys_factor": null, "classical_barrier_to_nonradiative_capture_eV": 0.54, "emission_peak_if_radiative_eV": 1.24, "emission_width_at_300_K_eV": 0.5}}, "ground_state": {"method": "r²SCAN", "program": "our DFT code", "energy_above_hull_meV_per_atom": 3, "magnetic_order": "none"}, "notes_on_the_results": {"notes": ["Aligned by the mean electrostatic potential, HSE06's valence-band top lies 0.49 eV below r²SCAN's, and its conduction-band bottom 0.19 eV above r²SCAN's, whose gap is 2.74 eV with the supercell's settings. These values leave out spin–orbit coupling, which narrows the ground state's gap by 0.26 eV. Unless it is said below, a deep level stays put while those edges move, so its depth changes by that edge's shift.", "The formation energies and levels are from single points in our DFT code with r²SCAN, at the same k-point, on the structures that VASP relaxed: the perfect cell's and the defect's at charges of +3, +2 and +1. The elements' energies are our DFT code's too, as the chemical potentials are. The structures, the spins, the orbitals that decide which states count, the band masses and the relaxation that follows a capture are VASP's. So are r²SCAN's own gap and band edges above, and the energy by which the perfect crystal traps a carrier, which therefore compares only roughly with the energies here.", "The level (+3/+1) takes more than one electron at once (negative U), and there the charge +2 lies 0.14 eV higher. It isn't known whether the defect can turn negative.", "At a charge of +3, it has 4 O at 1.83 to 1.87 Å, and 2 O atoms have moved 0.7 Å towards it. At a charge of +1, it has 3 O at 1.95 to 2.04 Å.", "These energies put the crystal 3 meV per atom above its competing phases of other formulas, which is within the functional's error, so it is taken as level with them, which narrows the chemical potentials' range or fixes them. From its element at 0 K, whatever else that would form, it costs 2.09 eV less.", "At a charge of +1 the defect can capture a hole from the valence-band top, which frees 1.95 eV. The atoms then move, by 6.6 amu^½ Å in mass-weighted distance, and give 0.71 eV to phonons, so the emission peaks at 1.24 eV. Of that relaxation, 0.21 eV is the correction for the cell's size, mostly for the ions' polarisation beyond it. The motion and its forces are only those within the cell. By the forces that set off that motion, the phonons' mean energy is 45 meV, and so the Huang–Rhys factor is 16. That makes the band 0.42 eV wide at half its height in the cold, and 0.50 eV at 300 K. The two states' parabolas cross 0.54 eV up, which is the classical barrier to capture without light. Any error in HSE06's gap passes into these energies. This capture is at the level (+2/+1), 1.95 eV above the valence-band top and 1.48 eV below the conduction-band bottom. That isn't among the levels above, since the state at a charge of +2 misses being stable by 0.14 eV where it comes nearest. In that state, with one unpaired electron and 36% of the atoms' spin on one Ga, it has 4 O at 1.89 to 2.06 Å. Stiff modes rule the phonons' mean energy, and far softer ones the atoms' motion, so that Huang–Rhys factor can't be trusted. The hole is taken from its band's edge, though by this method it first traps itself in this crystal, by 0.43 eV, which would lower the zero-phonon line by as much. In our tests in GaN, this method's emission peaks were 0.15 to 0.9 eV too low.", "These further numbers aren't settled. With a calculated band mass of 0.87 free-electron masses, a hydrogen-like model would bind the electron at a charge of 0 by under 0.01 eV.", "No charge more negative than +1 was calculated. The defect may rearrange again to take more carriers, so which of those are stable isn't known.", "These numbers aren't settled, and are only for information. With the Fermi level at the valence-band top, the formation energy came out at 4.22 eV or less at a charge of 0. A bound isn't a run's energy, but that of the next charge with a weakly bound carrier added.", "O₂ is taken as no richer than at 1000 K and 1 bar, and all else is at 0 K. With the Fermi level less than 1.13 eV above the valence-band top its energy is below zero, so it would form until it had pushed the Fermi level back.", "The remaining notes are on the crystal's structure and ground state.", "The ground state's band edges weren't searched for again with spin–orbit coupling, so its gap with that may be too wide.", "Without spin–orbit coupling, a wide gap in r²SCAN of an oxide of Bi is typically within about 10% of the measured edge of absorption."]}, "run_times": {"this_property": ["Our DFT code, r²SCAN single point (65 atoms, 12 k-points): 31 s on 16 vCPUs (AMD EPYC).", "Our DFT code, HSE06 single point with band energies (65 atoms, 6 k-points, bands at 1 k-point): 9.2 min on 32 vCPUs (AMD EPYC).", "Our DFT code, r²SCAN single point with band energies (65 atoms, 18 k-points, bands at 4 k-points): 32 s on 16 vCPUs (AMD EPYC).", "Our DFT code, r²SCAN DFPT Γ-point phonons, permittivity and Born charges with their ground state (65 atoms, 18 k-points, further k-points of its own for the field's response): 2.3 h on 16 vCPUs (AMD EPYC).", "pydefect, finite-size charge corrections, 13 runs: 2 to 4 s each on 4 vCPUs (AMD EPYC), summing to 40 s.", "Our DFT code, r²SCAN single point, 4 runs (1 k-point): from 61 s (130 atoms) to 3.4 min (131 atoms, spin-polarised, charged cell) on 4 vCPUs (Intel Xeon), summing to 7.6 min.", "Its runs, timed or not, include those on the perfect crystal, and any on an element, but not those behind its hull of competing phases."]}}